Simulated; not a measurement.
{"formula": "SrMgGe", "space_group": "Pnma", "property": "point defect", "of": {"defect": "Sr on Mg's site"}, "method": {"name": "r²SCAN supercell at one k-point, searched from several starting structures in PBEsol, corrected for its size, and set against HSE06's band edges", "program": "VASP 6.6.1, with our DFT code for the band edges and the permittivity, and pydefect 0.10.1 for the correction", "known_error": "This sort of defect wasn't checked systematically, but donors' levels deeper than 0.1 eV were 0.4 eV from measured ones on average, and anion vacancies' 0.6 eV; formation energies were 0.5 eV off for Schottky and Frenkel pairs, nearly all in halides, and a like calculation of neutral oxygen vacancies was 0.8 eV off."}, "notes": ["Charges from +2 to −2 were calculated, in a supercell of 48 atoms whose images lie 11.6 Å apart. There, at one mean-value k-point, away from Γ, VASP relaxed 15 defect structures with PBEsol, and then, with r²SCAN, the best at each charge that the defect held. A relaxation stops, often at its first step in the second functional, once it is predicted to gain under 4 meV more in the first or 8 meV in the second, and that gain is counted. One that runs out of steps may have up to 50 meV left. The size correction (after Kumagai and Oba) uses a static permittivity of 23 to 31 by axis, from our DFT code's perturbation theory with r²SCAN. That functional gives this crystal a direct gap of only 0.32 eV, so the permittivity is a rough one, from a coarse k-mesh that avoids the points of high symmetry.", "Aligned by the mean electrostatic potential, HSE06's valence-band top lies 0.12 eV below r²SCAN's, and its conduction-band bottom 0.02 eV below r²SCAN's, whose gap is 0.30 eV with the supercell's settings. Unless it is said below, a deep level stays put while those edges move, so its depth changes by that edge's shift.", "An electron that might trap itself beside it wasn't sought. Only the nearest neighbours are listed, so longer bonds may be left out.", "The remaining notes are on the crystal's structure and ground state.", "A real form can lie above another if it is made at high pressure or temperature. DFT can also misrank two forms, as r²SCAN puts rutile above anatase, and hcp Co above bcc."], "caution": "The crystal's structure or ground state is in some doubt; see the notes after the results.", "structure": {"cell": {"a": 7.842, "b": 4.605, "c": 8.567}, "sites": [["Sr", "4c", 0.0151, 0.25, 0.1834], ["Mg", "4c", 0.1413, 0.25, 0.5629], ["Ge", "4c", 0.2803, 0.25, 0.8914]], "relaxed_in": "r²SCAN", "starting_structure": "a calculated one from the Materials Project"}, "values": {"host_band_gap_eV": 0.39, "stable_charges": [0], "transition_levels": [], "formation_energy_with_fermi_level_at_valence_band_top_eV": {"0": 0.59}, "formation_energy_with_fermi_level_in_mid_gap_eV": 0.59, "growth_for_these_energies": {"favours_the_defect": "most", "chemical_potentials_from_elements_at_0_K_eV": {"Sr": -0.15, "Mg": -0.09}, "in_equilibrium_with": ["solid Sr₂Ge from the Materials Project"]}, "opposite_growth": {"chemical_potentials_from_elements_at_0_K_eV": {"Sr": -0.81, "Mg": 0.0}, "in_equilibrium_with": ["solid Sr₅Mg₁₉Ge₁₂ from the Materials Project"], "adds_to_formation_energy_eV": 0.75}}, "ground_state": {"method": "r²SCAN", "program": "our DFT code", "energy_above_hull_meV_per_atom": 11, "magnetic_order": "none"}, "notes_on_the_results": {"notes": ["The defect is neutral at every Fermi level, with no level in the gap.", "At a charge of 0, it has 4 Ge at 2.99 to 3.07 Å, 3 Sr at 3.45 to 3.58 Å and 2 Mg at 3.49 Å, where Mg had 4 Ge at 2.80 to 3.02 Å, 2 Mg at 3.37 Å and 3 Sr at 3.40 Å.", "The remaining notes are on the crystal's structure and ground state.", "The crystal lies 11 meV per atom above another structure of this formula, one built by analogy with a form of BaMgGe, in space group P4/nmm.", "In r²SCAN, a gap as narrow as this crystal's is often half the real one, or less."]}, "run_times": {"this_property": ["Our DFT code, r²SCAN single point (12 atoms, 45 k-points): 9 s on 4 vCPUs (AMD EPYC).", "Our DFT code, HSE06 single point with band energies (12 atoms, 54 k-points, bands at 4 k-points): 85 s on 16 vCPUs (AMD EPYC).", "Our DFT code, r²SCAN single point with band energies (12 atoms, 72 k-points, bands at 4 k-points): 10 s on 4 vCPUs (AMD EPYC).", "Our DFT code, r²SCAN DFPT permittivity and Born charges with their ground state (12 atoms, 45 k-points): 1.7 min on 16 vCPUs (AMD EPYC).", "Our DFT code, r²SCAN DFPT Γ-point phonons with their ground state (12 atoms, 45 k-points): 11 min on 16 vCPUs (AMD EPYC).", "pydefect, finite-size charge corrections, 12 runs: 2 to 4 s each on 4 vCPUs (Intel Xeon), summing to 38 s.", "Its runs, timed or not, include those on the perfect crystal, and any on an element, but not those behind its hull of competing phases."]}}